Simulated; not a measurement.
{"formula": "CaCuPdF6", "space_group": "P4_2nm", "property": "effective masses", "method": {"name": "r²SCAN without spin–orbit coupling or phonons, as the bare bands' conductivity masses, averaged over each edge's carriers at 300 K", "program": "The DFT code and BoltzTraP2 26.3.1"}, "notes": ["A carrier's mass is the harmonic mean over directions.", "The distance to the next band is the least at one k-point, among the states within 0.1 eV of the edge.", "The moments are held in their order, which a real crystal may have lost at 300 K. Another order, even of nearly the same energy, can halve or double a heavy mass.", "Values are capped at 50 mₑ. A heavier mass is only rough, and the interpolation's noise can make it far too light.", "The remaining notes are on the crystal's structure and ground state.", "r²SCAN can choose the wrong magnetic order, or give one to a crystal that really has none."], "caution": "Some of these results are doubtful; see the notes after them.", "structure": {"cell": {"a": 4.909, "c": 10.131}, "sites": [["Ca", "2a", 0, 0, 0], ["Cu", "2a", 0, 0, 0.3339], ["Pd", "2a", 0, 0, 0.6705], ["F", "4c", 0.1837, 0.1837, 0.4971], ["F", "4c", 0.1936, 0.1936, 0.1778], ["F", "4c", 0.2228, 0.2228, 0.8312]], "relaxed_in": "r²SCAN", "starting_structure": "a calculated one from the Alexandria database"}, "values": {"electron_mass_mₑ": 4.8, "electron_masses_by_direction_mₑ": {"in the ab plane": 3.2, "along c": "over 50"}, "electron_density_of_states_mass_mₑ": 5.3, "effective_density_of_conduction_states_at_300_K_per_cm3": 3e+20, "conduction_bottom_at": "M", "distance_to_the_next_conduction_band_of_its_spin_eV": 0.52, "hole_mass_mₑ": 5.8, "hole_masses_by_direction_mₑ": {"in the ab plane": 3.9, "along c": "over 50"}, "hole_density_of_states_mass_mₑ": 10, "effective_density_of_valence_states_at_300_K_per_cm3": 7.9e+20, "valence_top_at": "R", "distance_to_the_next_valence_band_of_its_spin_eV": 0.58}, "ground_state": {"method": "r²SCAN", "program": "dft", "energy_above_hull_meV_per_atom": 73, "magnetic_order": "antiferromagnetic"}, "notes_on_the_results": {"notes": ["Electrons, whose edge lies at M: 3.24 mₑ in the ab plane and 150 along c, with a harmonic mean of 4.82. Their density-of-states mass, with all bands and valleys, is 5.26 mₑ. At the edge's own wavevector, the next band of its spin lies 0.65 eV higher. Among the states within 0.1 eV of the edge, that vertical distance falls to about 0.52 eV.", "Holes, whose edge lies at R: 3.94 mₑ in the ab plane and 97 along c, with a harmonic mean of 5.79. Their density-of-states mass, with all bands and valleys, is 9.99 mₑ. At the edge's own wavevector, the next band of its spin lies 0.82 eV lower. Among the states within 0.1 eV of the edge, that vertical distance falls to about 0.58 eV.", "The gap of these bands, 0.83 eV, is well under HSE06's, 3.54, but HSE06 can overstate the gaps of such compounds, so either may be the nearer.", "The remaining notes are on the crystal's structure and ground state.", "Without a U, the gap in r²SCAN of a compound with moments on an open d shell can be several times too narrow."], "on_the_method": {"known_error": "We have no test on magnets or on bands as narrow as its electrons' and holes', whose masses depend strongly on the functional, and whose real carriers often hop as small polarons."}}, "run_times": {"this_property": ["r²SCAN single point with band energies, 4 runs (18 atoms, 192 k-points, spin-polarised): from 35 s (bands at 50 k-points) to 1.9 min (bands at 320 k-points) on 16 vCPUs (AMD EPYC), summing to 5.1 min.", "BoltzTraP2, band interpolation and Boltzmann transport (18 atoms, 4 bands, 228 irreducible k-points): 2 s on 4 vCPUs (AMD EPYC).", "Together these used 81 vCPU-minutes."]}}